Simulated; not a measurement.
{"formula": "CeAuCd", "space_group": "P-62m", "property": "a calculation that gave no result", "of": {"calculation": "small strains"}, "method": {"name": "small strains, for the crystal as relaxed in r²SCAN", "program": "The DFT code for the ground state"}, "notes": ["The remaining notes are on the crystal's structure and ground state.", "r²SCAN leaves the 4f electron of trivalent Ce at the Fermi level, which can make an insulator a metal. A partly filled 4f shell has several states in r²SCAN, and a calculation can end in one that is up to 0.1 eV per atom above the lowest.", "r²SCAN can give a metal moments that are too large, or that the real one lacks, and can choose the wrong order."], "caution": "The crystal's structure or ground state is in some doubt; see the notes after the results.", "structure": {"cell": {"a": 7.917, "c": 4.074}, "sites": [["Ce", "3f", 0.4085, 0, 0], ["Au", "1a", 0, 0, 0], ["Au", "2d", "1/3", "2/3", 0.5], ["Cd", "3g", 0.7467, 0, 0.5]], "relaxed_in": "r²SCAN", "starting_structure": "a measured one from the Crystallography Open Database"}, "ground_state": {"method": "r²SCAN", "program": "dft", "energy_above_hull_meV_per_atom": 0, "magnetic_order": "ferromagnetic", "kind_of_order_is_decided_in_this_method": false}, "notes_on_the_results": {"notes": ["A strained cell's electrons did not reach self-consistency.", "The remaining notes are on the crystal's structure and ground state.", "Learned potentials relaxed some other structures of this formula and put them higher, and DFT didn't calculate them, so one may still be lower.", "The magnetic order is undecided, since the lowest states are too close to rank with confidence.", "Spin–orbit coupling takes the ground state's density of states at the Fermi level from 0.85 to 1.56 per eV per atom. So large a change may come from a sharp peak, and is then unreliable."]}, "run_times": {"this_calculation": ["r²SCAN relaxation in a fixed cell for the elastic constants, 2 runs (9 atoms, 1,377 k-points, spin-polarised): 6.5 min (3 steps) and 7.1 min (4 steps) on 16 vCPUs (AMD EPYC).", "r²SCAN relaxation in a fixed cell for the elastic constants, with its SCF unconverged, 7 runs (9 atoms, 1,377 k-points, spin-polarised): 29 to 78 min each on 16 vCPUs (AMD EPYC), summing to 5.6 h.", "Together these used 93 vCPU-hours."]}}